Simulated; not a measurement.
{"formula": "CeS2", "space_group": "Pnma", "property": "Bader charges", "method": {"name": "r²SCAN, with Bader's analysis of the density", "program": "our DFT code", "known_error": "In our tests on over 100 crystals, our DFT code's and VASP's mean charges of an element differed by 0.01 e in the median, and by about 0.3 e at most, in perchlorates, where our DFT code's match a calculation with all the electrons."}, "notes": ["Sites are numbered by element in the order of the structure's list, and are given only where an element's atoms differ by 0.05 e or more.", "A Bader charge is not an oxidation state: in a salt it's usually smaller, and in an alloy it also counts how the atoms share the space.", "Our own script averages the atoms' charges, and gives any maximum of the density on a bond between two like atoms of a non-metal or metalloid to those atoms.", "Electrons between the atoms, as in an electride, count as an atom's unless the density has a maximum there.", "The remaining notes are on the crystal's structure and ground state.", "r²SCAN leaves the 4f electron of trivalent Ce at the Fermi level, which can make an insulator a metal. A partly filled 4f shell has several states in r²SCAN, and a calculation can end in one that is up to 0.1 eV per atom above the lowest.", "r²SCAN can give a metal moments that are too large, or that the real one lacks, and can choose the wrong order."], "caution": "The crystal's structure or ground state is in some doubt; see the notes after the results.", "values": {"mean_charges_e": {"Ce": 1.88, "S": -0.94}, "charges_of_unlike_sites_e": {"S1": -0.61, "S2": -0.64, "S3": -1.25}, "mean_basin_volumes_Å3": {"Ce": 19.3, "S": 24.1}}, "structure": {"cell": {"a": 8.08, "b": 16.289, "c": 4.106}, "sites": [["Ce", "8d", 0.1293, 0.1115, 0.2197], ["S", "4c", 0.1018, 0.25, 0.6612], ["S", "4c", 0.3937, 0.25, 0.1459], ["S", "8d", 0.1252, 0.5671, 0.241]], "relaxed_in": "r²SCAN", "starting_structure": "a calculated one from the Materials Project"}, "ground_state": {"method": "r²SCAN", "program": "our DFT code", "energy_above_hull_meV_per_atom": 7, "magnetic_order": "ferromagnetic", "kind_of_order_is_decided_in_this_method": false}, "notes_on_the_results": {"notes": ["The remaining notes are on the crystal's structure and ground state.", "The magnetic order is undecided, since the lowest states are too close to rank with confidence.", "The ground state's bands, in r²SCAN, touch or overlap only slightly, and that functional can close a real gap."]}, "run_times": {"this_property": ["Our DFT code, r²SCAN single point with Bader charges (24 atoms, 180 k-points, spin-polarised): 11 min on 16 vCPUs (AMD EPYC)."]}}